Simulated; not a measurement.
{"formula": "FeP4", "space_group": "P2_1/c", "property": "refractive index and optical absorption", "method": {"name": "r²SCAN by independent particles, moved to HSE06's gap, without excitons, local fields, phonons or spin–orbit coupling", "program": "dft"}, "notes": ["The onsets share the error of HSE06's gap. In our tests on eight compounds of Cr, Fe, Co or Ni without moments, HSE06's gap was always wider than the measured one, by 0.5 to 2.3 eV, about as much as it lay above plain r²SCAN's.", "Coordinates of k are in the reciprocal axes of the conventional cell.", "The remaining notes are on the crystal's structure and ground state.", "A crystal with this formula and space group has been made, but this one began from another, predicted structure, and needn't have the same arrangement of atoms.", "r²SCAN puts the magnetic metals Cr, Fe and Co too low in energy beside many of their compounds, so one that has been made can seem unstable, most of all where that element is among its competing phases."], "caution": "Some of these results are doubtful; see the notes after them.", "values": {"refractive_index_at_long_wavelengths": 3.71, "electronic_permittivity": 13.8, "refractive_index_at_589_nm": 4.35, "refractive_index_at_589_nm_by_polarisation": {"at 27° from a": 4.13, "at 36° from c": 4.38, "along b": 4.54}, "birefringence_at_long_wavelengths": 0.144, "birefringence_at_589_nm": 0.406, "abbe_number": null, "onset_of_direct_absorption_at_1_per_μm_eV": 1.87, "onset_above_band_gap_eV": 0.47, "onset_of_direct_absorption_at_10_per_μm_eV": 2.3, "direct_absorption_at_589_nm_per_μm": 4.8, "efficiency_of_an_ideal_solar_cell_0.5_μm_thick_by_direct_absorption_percent": 17.7}, "structure": {"cell": {"a": 4.607, "b": 4.595, "c": 6.842, "beta": 99.53}, "sites": [["Fe", "2a", 0, 0, 0], ["P", "4e", 0.204, 0.1922, 0.7482], ["P", "4e", 0.3752, 0.6571, 0.0867]], "relaxed_in": "r²SCAN", "starting_structure": "a calculated one from the Alexandria database"}, "ground_state": {"method": "r²SCAN", "program": "dft", "energy_above_hull_meV_per_atom": 66, "magnetic_order": "none"}, "notes_on_the_results": {"notes": ["The shift to HSE06's gap, of 1.03 eV, is probably set by d or f levels. It would then be false for the other transitions, and this spectrum far from the real one.", "Every transition is moved up by 1.03 eV, which makes the least direct gap 1.83 eV, as in HSE06. The band gap in HSE06 is 1.40 eV, and without phonons nothing is absorbed between the two.", "The transition across r²SCAN's least direct gap, at a point near k = (0.24, 0.24, −0.38), is weak: its Kane energy 2|p|²/m is 0.05 eV, as a mean over polarisations. The first transition at that point whose mean Kane energy is 1 eV or more lies 2.05 eV higher.", "The polarisations' onsets lie close together: their spread, from where one reaches 1 per μm to where all do, is 0.08 eV.", "Up to 9 eV, the mean ε₂, smoothed by 0.1 eV, has a peak of 23 at 5.5 eV.", "Light of 589 nm lies above the direct gap, so the index there is the real part of a complex one, which we haven't tested and which can change fast with the wavelength. The mean index rises by 0.1442 from 656 to 486 nm, for an Abbe number of 23.3, which doesn't count, since the crystal absorbs at or near those wavelengths.", "Sunlight (AM1.5G) offers 33.0 mA/cm² above the band gap of 1.40 eV, of which a film 500 nm thick on a mirror, with no reflection at its front, absorbs 17.7 by direct transitions. With only the radiative loss of a perfect absorber with that gap, a film's efficiency would be 17.7%. With so indirect a gap a real film also absorbs with a phonon's help, as silicon does, and could be far more efficient. That is as uncertain as the absorption near the edge.", "The shift exceeds the gap that it corrects, so the strength of the absorption near the edge is uncertain.", "If this gap lies between the filled and the empty d levels of Fe, HSE06 may overstate it, since in pyrite it sets such levels over 1 eV farther apart than GW does (Zhang and Jiang, 2021, Front. Chem. 9, 747972). The onsets would then be too high, and the index too low.", "The remaining notes are on the crystal's structure and ground state.", "The crystal lies 66 meV per atom above another structure of this formula, a measured one (COD 1539808) in space group C2/c.", "At its size, the gap in r²SCAN is typically 20 to 40% too narrow, by our tests, and can be under half the real one."], "on_the_method": {"known_error": "In our test on pyrite, in which so large a shift was set by d levels, this method put the edge of absorption over 1 eV too high."}}, "run_times": {"this_property": ["HSE06 single point with band energies (10 atoms, 96 k-points, bands at 7 k-points): 17 s on 16 vCPUs (Intel Xeon).", "r²SCAN single point with independent-particle optics (10 atoms, 224 k-points, 77 bands, k·p interpolation between the k-points): 35 s on 4 vCPUs (AMD EPYC).", "r²SCAN single point with independent-particle optics (10 atoms, 224 k-points, 1 k-point for the optics, 24 empty bands): 16 s on 4 vCPUs (AMD EPYC).", "Together these used 7.9 vCPU-minutes."]}}